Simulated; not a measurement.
{"molecule": "CBr3", "what": "The cross section and rate for the ionisation of tribromomethyl radical by electrons, with its polarisability, in the gas", "formula": "CBr3", "about": "Each species is calculated as one molecule in vacuum, in its lowest form found. Molecules are chosen to fill series, and some have never been made.", "series": ["The ions of MBr3, in the gas", "The ions of CBr2X, in the gas", "The ions of CX3, in the gas", "The ions of CH₃₋ₙBrₙ, in the gas", "The ions of CF₃₋ₙBrₙ, in the gas", "The ions of CCl₃₋ₙBrₙ, in the gas", "The ions of CBrₙ, in the gas", "The ions of CBr₃₋ₙIₙ, in the gas"], "method": {"structure": "The lowest form found of the neutral, a doublet, from starts that the learned potential OrbMol-v2 proposed. It was relaxed in ωB97X-D3(BJ), in PySCF.", "cross_section": "The binary-encounter-Bethe (BEB) model of Kim and Rudd (Phys. Rev. A 50, 3954), a formula with no fitted constant, on the binding and kinetic energies of Hartree–Fock orbitals from PySCF 2.15.1. Those are in def2-TZVP. The level with the largest share (92%) of the orbital that ωB97X-D3(BJ)'s ion lacks is moved to ωB97M-V's vertical ionisation energy, as is any that lies above that, and the others keep Hartree–Fock's energies, which are often too deep. The rates depend strongly on those levels, so they're rougher than the peak. It's the total over all the ions that a collision gives, but leaves out excitation followed by autoionisation. Orbitals of like energies are listed together. Atoms beyond Ne have that basis uncontracted, and SBKJC core potentials, after Huo and Kim (Chem. Phys. Lett. 319, 576). Ionisation from those cores is left out.", "on_G₀W₀'s_levels": "The same sum, on ωB97X-D3(BJ)'s orbitals in that basis, with their binding energies from PySCF's G₀W₀ (density-fitted, by analytic continuation), and with no level moved. Each estimates a band of the photoelectron spectrum, without spin–orbit coupling, though beyond about 20 eV a real band often breaks up into satellites. Levels that DFT puts deeper than 40 eV only keep DFT's energies, and are marked so. A level's make-up is Löwdin's, in the free atoms' orbitals. Each spin has levels of its own, which only roughly stand for the ion's multiplets.", "dipole_and_polarisability": "ωB97M-V without its VV10 term, in PySCF, with all electrons in x2c-TZVPPall and diffuse functions. The polarisability is the electronic part alone, from the dipole in small static fields."}, "checks_against_measurements": ["On 13 measured peak cross sections of main-group molecules (etchants, CO2 and halides of Si, Ga, Ge and Sn), BEB on Hartree–Fock's levels is off by a mean of 1.54 Å² (20.6%), and it misses the limits that were set beforehand (20% in values, 50% in their differences, and 85% of those with the right sign). Its mean signed error is -9.8%, and its largest is 3.71 Å². Its differences between related molecules are 38% off, and 10 of the 11 that are clearly not zero have the right sign. On those 13, BEB on G₀W₀'s levels is off by 22.7%, and misses the limits too. On 7 more (alcohols, oxides of nitrogen and C2H2), which are too few to judge, the two are off by 12.5% and 20.6%, or 16.1% and 19.5% with a rough value for SiMe4.", "The rates, and the cross sections away from the peak, aren't checked.", "On 240 measured photoelectron bands up to 20 eV, of 50 small closed-shell molecules with no metal (matched in order), G₀W₀ is off by a mean of 0.24 eV (1.6%) and at most 1.0 eV, which passes the limit of 3% that was set beforehand. On 58 measured first bands of closed shells, many with heavy atoms, G₀W₀ is off by a mean of 0.15 eV (1.3%) and at most 0.5 eV, which passes the limit of 3% that was set beforehand. Radicals' aren't checked.", "On 16 measured polarisabilities (of hydrides, halides, three metallocenes and OsO4), ωB97M-V is off by a mean of 0.31 Å³ (3.6%), which passes the limit of 6% that was set beforehand, as do its trends. It had no case like this one, so this counts as unchecked."], "vertical_ionisation_energy_eV": {"ωB97M-V": 8.11, "PBE0-D3(BJ)": 8.14, "r²SCAN-D4": 8.07, "B2GP-PLYP-D3(BJ)": 8.04, "CCSD(T)": 8.1}, "Hartree–Fock_orbitals_[binding_eV,kinetic_eV,electrons]": [[9.6, 30.0, 1, "moved to the ionisation energy"], [11.2, 20.6, 2], [11.7, 19.0, 2], [11.9, 19.9, 2], [12.2, 19.6, 2], [12.4, 18.8, 2], [13.6, 16.6, 1], [15.8, 22.1, 2], [16.2, 23.7, 3], [20.4, 28.2, 1], [22.2, 30.0, 1], [29.0, 14.7, 4], [31.5, 17.6, 1], [32.4, 21.2, 1], [309.9, 436.3, 2]], "BEB_cross_section_Å²": {"10 eV": 0.22, "12 eV": 0.592, "15 eV": 2.55, "20 eV": 5.81, "30 eV": 9.89, "50 eV": 12.8, "70 eV": 13.2, "100 eV": 12.4, "200 eV": 9.4, "500 eV": 5.3, "1000 eV": 3.16}, "its_peak": {"eV": 64, "Å²": 13.2}, "BEB_rate_coefficient_for_Maxwellian_electrons_m³_per_s": {"kT = 2 eV": {"value": 4.5e-16, "with_the_methods'_highest_and_lowest_ionisation_energies": [4.5e-16, 4.6e-16]}, "kT = 3 eV": {"value": 3.4e-15, "with_the_methods'_highest_and_lowest_ionisation_energies": [3.4e-15, 3.4e-15]}, "kT = 5 eV": {"value": 2.1e-14, "with_the_methods'_highest_and_lowest_ionisation_energies": [2.1e-14, 2.1e-14]}, "kT = 10 eV": {"value": 1e-13, "with_the_methods'_highest_and_lowest_ionisation_energies": [1e-13, 1e-13]}}, "on_G₀W₀'s_levels": {"G₀W₀_levels_[binding_eV,kinetic_eV,electrons,make-up]": [[8.4, 32.3, 1, "55% Br 4p, 40% C 2p"], [10.6, 20.8, 2, "100% Br 4p"], [11.1, 19.2, 2, "100% Br 4p"], [11.4, 19.7, 3, "99% Br 4p"], [11.7, 19.2, 3, "99% Br 4p"], [13.1, 17.6, 1, "71% Br 4p, 27% C 2p"], [14.2, 21.9, 1, "50% C 2p, 47% Br 4p"], [15.1, 23.2, 4, "59% Br 4p, 29% C 2p"], [18.9, 29.7, 1, "39% Br 4p, 33% Br 4s"], [19.6, 30.8, 1, "37% Br 4s, 34% Br 4p"], [25.0, 15.0, 4, "81% Br 4s"], [27.4, 19.2, 2, "61% Br 4s, 30% C 2s"], [283.6, 435.8, 2, "100% C 1s", "DFT's"]], "BEB_cross_section_Å²": {"10 eV": 0.166, "12 eV": 0.843, "15 eV": 3.11, "20 eV": 6.78, "30 eV": 11.3, "50 eV": 14.3, "70 eV": 14.5, "100 eV": 13.6, "200 eV": 10.2, "500 eV": 5.73, "1000 eV": 3.41}, "its_peak": {"eV": 62, "Å²": 14.6}, "BEB_rate_coefficient_for_Maxwellian_electrons_m³_per_s": {"kT = 2 eV": 5.2e-16, "kT = 3 eV": 4e-15, "kT = 5 eV": 2.4e-14, "kT = 10 eV": 1.2e-13}, "agreement": "Its first level, at 8.38 eV, is 3% above ωB97M-V's vertical ionisation energy without its spin–orbit shift. Its peak is 11% above that on Hartree–Fock's levels, and its rate at kT = 3 eV is 18% above theirs."}, "in_ωB97M-V": {"dipole_moment_D": 0.17, "mean_polarisability_Å³": 11.7}, "atoms_in_ωB97X-D3(BJ)_Å": "C 0.000 0.000 0.000; Br 1.851 -0.018 0.097; Br -0.801 -0.789 -1.474; Br -0.899 1.388 0.838", "run_times": ["ωB97X-D3(BJ) relaxations of a neutral species, with its vibrations, and its single points in four functionals and with spin–orbit coupling, and its ions at that structure, its Hartree–Fock orbitals and its dipole in small fields, in PySCF (4 atoms): 421 s on 4 vCPUs (AMD EPYC).", "ωB97X-D3(BJ) single points of a neutral and its cation, with the neutral's Hartree–Fock orbitals and G0W0 levels, in PySCF (4 atoms): 97 s on 4 vCPUs (AMD EPYC)."]}